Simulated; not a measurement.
{"formula": "FeAl(BO3)2", "space_group": "R-3", "property": "magnetocrystalline anisotropy and orbital moments", "method": {"name": "r²SCAN with spin–orbit coupling, in the projected form, by second variation", "program": "dft", "known_error": "On insulators with first-row d³ or high-spin d⁵ ions in our tests, it missed the measured anisotropy by up to 0.35 meV per magnetic atom. On eight of those in the DFT code, second variation missed by up to 0.13 meV, which was half of that crystal's measured value, and gave the wrong sign for one with a tiny anisotropy. r²SCAN has no unique form for spins that can tilt. On 60 random magnets with small cells, in the DFT code but with older PAW data and coarser k-meshes, the spin–orbit part in its multicollinear form, which we trust less, differed from the projected form's by a median of 21%, and had the other sign for 6. In the projected form, second variation came within 10% of self-consistent runs for 56 of the 58 of those that had both."}, "notes": ["These values belong to the calculated collinear order, which may well not be the real one, and another order would have others.", "The anisotropy is for 0 K, and includes the dipolar energy. We haven't tested the orbital moments against measurements.", "The remaining notes are on the crystal's structure and ground state.", "In our tests on oxides, the gap in r²SCAN with a U missed measured ones by 0.5 eV on average, and was about as often too wide as too narrow.", "r²SCAN+U can choose the wrong magnetic order, or give one to a crystal that really has none."], "structure": {"cell": {"a": 4.551, "c": 14.162}, "sites": [["Fe", "3a", 0, 0, 0], ["Al", "3b", 0, 0, 0.5], ["B", "6c", 0, 0, 0.2462], ["O", "18f", 0.0141, 0.3093, 0.2468]], "relaxed_in": "r²SCAN+U (U = 2.5 eV on Fe)", "starting_structure": "a calculated one from the Alexandria database"}, "values": {"anisotropy_constant_MJ_per_m3": 0.096, "anisotropy_energy_meV_per_magnetic_atom": 0.051, "easy_axis": "[0 1 0.01]", "hard_axis": "[1 0.58 −0.61]", "direction_is_clear_of_the_known_error": false, "orbital_moments_μB": {"spins along [0 1 0.01]": {"Fe": 0.016}, "spins along [1 0.49 0.13]": {"Fe": 0.015}}}, "ground_state": {"method": "r²SCAN+U", "program": "dft", "energy_above_hull_meV_per_atom": 5, "magnetic_order": "antiferromagnetic"}, "notes_on_the_results": {"notes": ["In the calculated order, spins are opposed in 2/3 of the Fe–Fe pairs at 4.55 Å and in 2/3 at 5.40 Å. The real crystal's pattern can be another.", "Spin–orbit coupling is added to the collinear state by second variation. In r²SCAN the spin moments within atomic spheres are Fe ±4.02, O ±0.07 μB. This calculation leaves out the U, so its moments and gap differ from the ground state's. Without spin–orbit coupling, and on a rough k-mesh, the gap is about 2.0 eV.", "The easiest direction comes out as [0 1 0.01]. Spins along [1 0.49 0.13] cost 0.051 meV per magnetic atom more, and along [1 0.58 −0.61], the hardest, 0.090. The barrier between the first two is K = 0.096 MJ/m³. In our tests on insulators semilocal functionals have missed by as much as this K, so which direction is easiest is in some doubt. The order has less symmetry than the crystal, and this is for the domain whose spins are reversed by the shortest step along [110] and kept by that along b.", "In meV per magnetic atom, the energy along [1 0.49 0.13] less that along [0 1 0.01] is made of +0.010 from spin–orbit coupling in second variation and +0.040 from the dipolar fields between the atoms (without a sample's shape). Half the change in each element's spin–orbit energy is Fe +0.007, Al +0.000, B +0.000, O +0.003. That splits what two elements cause together equally between them, and would add up to the first part if second order were exact.", "Orbital moments are means over a site's atoms, projected on orthogonalised (Löwdin) atomic orbitals, in second variation, and positive where parallel to the atom's spin.", "The dipolar part is summed over the spin density of the run without spin–orbit coupling. It leaves out each atom's field on itself, taking an atom to be all the points that lie nearest to it. With touching spheres as the atoms, it would be +0.041 meV per magnetic atom, in place of +0.040.", "In its projected form, r²SCAN sees the spin density only along the direction that is being tested, so a tilt of the spins away from that direction has no exchange field.", "The finest k-mesh has 480 points, with a smearing of 0.05 eV. The directions are compared by their free energies at that smearing. The PAW data and the cutoff, of 594 eV, are the defaults of the DFT code."]}, "run_times": {"this_property": ["r²SCAN single point (20 atoms, 60 k-points, spin-polarised): 12 s on 4 vCPUs (Intel Xeon).", "NumPy and SciPy, dipolar sum over the spin density: 6 s on 4 vCPUs (Intel Xeon).", "r²SCAN single point with force-theorem magnetic anisotropy, continued from the converged state (20 atoms, 60 k-points, 480-point k-mesh for the non-self-consistent bands, spin-polarised): 4.0 min on 4 vCPUs (Intel Xeon).", "Together these used 17 vCPU-minutes."]}}